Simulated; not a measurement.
{"formula": "LiBaF3", "space_group": "Pm-3m", "property": "shifts of the vibrations at Γ with pressure", "method": {"name": "harmonic modes at Γ, from force constants by perturbation theory in r²SCAN, in cells with 2% less and more volume, with the shape and atoms relaxed", "program": "The DFT code, with our own scripts for the modes and their slopes", "known_error": "In our tests on 14 insulators without moments, half of 62 measured slopes, all under 10 cm⁻¹ per GPa, were met within 0.4, and nine in ten within 1.1."}, "notes": ["A Grüneisen parameter is −d ln ν/d ln V, and a slope is that times the frequency over the bulk modulus, both at zero pressure and 0 K.", "In our tests, two codes' Grüneisen parameters differed by up to 0.15 for lines above 170 cm⁻¹, and mostly by up to 0.4 for those from 90 to 150, and none under 90 was compared. For a line near 90 cm⁻¹ that pressure softens fast, they were −5.9 and −4.4.", "Polar modes are taken at their transverse frequencies.", "The remaining notes are on the crystal's structure and ground state.", "The gap of a halide in r²SCAN is typically 25 to 35% too narrow, by our tests."], "structure": {"cell": {"a": 3.982}, "sites": [["Li", "1a", 0, 0, 0], ["Ba", "1b", 0.5, 0.5, 0.5], ["F", "3d", 0.5, 0, 0]], "relaxed_in": "r²SCAN", "starting_structure": "a calculated one from the Materials Project"}, "values": {"highest_mode_slope_cm-1_per_GPa": 9.1, "highest_mode_gruneisen_parameter": 1.93, "least_gruneisen_parameter_of_modes_from_50_cm-1": 1.21, "modes": [{"frequency_cm-1": 138, "symmetry": "T1u", "allowed_in": "infrared", "gruneisen_parameter": 3.7, "slope_cm-1_per_GPa": 6.4, "kinetic_energy_and_motion": "F 66%, Ba 31%"}, {"frequency_cm-1": 195, "symmetry": "T2u", "allowed_in": "neither Raman nor infrared", "gruneisen_parameter": 2.36, "slope_cm-1_per_GPa": 5.7, "kinetic_energy_and_motion": "F 100%"}, {"frequency_cm-1": 324, "symmetry": "T1u", "allowed_in": "infrared", "gruneisen_parameter": 1.21, "slope_cm-1_per_GPa": 4.9, "kinetic_energy_and_motion": "F 99%"}, {"frequency_cm-1": 379, "symmetry": "T1u", "allowed_in": "infrared", "gruneisen_parameter": 1.93, "slope_cm-1_per_GPa": 9.1, "kinetic_energy_and_motion": "Li 94%; stretches Li–F"}], "bulk_modulus_GPa": 80}, "measured": ["Measured: bulk modulus 74.24 GPa (single crystal, 293 K, adiabatic, ultrasonic pulse).", "Measured: bulk modulus 75.9 GPa (powder, equation of state from high-pressure diffraction)."], "ground_state": {"method": "r²SCAN", "program": "dft", "energy_above_hull_meV_per_atom": 0, "magnetic_order": "none"}, "notes_on_the_results": {"notes": ["A separate calculation of its harmonic spectrum, by frozen waves, found no imaginary mode at its own wavevectors."]}, "run_times": {"this_property": ["r²SCAN relaxation in a fixed cell, 3 runs (5 atoms, 686 k-points, 1 step): 6 s each on 4 vCPUs (AMD EPYC), summing to 18 s.", "r²SCAN DFPT Γ-point phonons with their ground state, 3 runs (5 atoms, 128 k-points): 12 to 13 s each on 4 vCPUs (Intel Xeon), summing to 38 s.", "Together these used 3.7 vCPU-minutes."]}}